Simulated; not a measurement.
{"step": "Co(CO)4* → Co(CO)3* + CO*", "covered_by": "Co*, 24 in the cell, or 20.5 a nm²", "face": "CoSi(100)", "about": "Part of a network of reactions for the thermal atomic layer deposition of CoSi on itself. The slab was cut from the crystal at rev-vdW-DF2's lattice (a = 4.419 Å), and is 7.5 Å thick, with its lowest 50% of atoms held and Co and Si outermost. In rev-vdW-DF2 it had the lowest surface energy, by only 1 to 3%, of 29 endings of 6 low-index faces that aren't polar, each in its smallest cell, at chemical potentials midway between those of the film's equilibria with its two neighbouring solids. In rev-vdW-DF2's tests of this slab with Cl, CO and an adatom, a finer k-mesh than the energies' moved an energy of adsorption by up to 0.008 eV (0.5%), a wider cell (where the site was the same) by 0.005 eV (0.3%), and more held layers by 0.01 eV (0.7%), where the percentages are of those energies' mean size. The clean slab has no moment in rev-vdW-DF2, but r²SCAN+rVV10 has a magnetic state that is 20 meV an atom lower, which isn't used.", "method": "Plane-wave PAW DFT in our DFT code. rev-vdW-DF2 made the structures and vibrations, from starts that learned potentials proposed, and r²SCAN+rVV10, optB88-vdW and RPBE are single points on those structures. optB88-vdW is close kin to rev-vdW-DF2, so their agreement shows little. RPBE has no dispersion, so it binds large fragments too weakly, to the slab and to each other. A star marks what is adsorbed. Energies are electronic, with no zero-point energy unless they say so. PET-MAD ran with D3 dispersion. The slab is Co48Si48, with its lowest 48 atoms held, in a cell of 1.17 nm² by 27.5 Å, with a dipole correction. Its k-mesh is 2×2 shifted for structures and 3×3 for energies, which are extrapolated from a Gaussian smearing of 0.2 eV. Each energy had a search for lower electronic states. rev-vdW-DF2's also tested for a magnet, and the other methods have spin only where it found one. In a bond or a structure the slab's atoms are marked (s) and the layer's (l), and z is from the slab's highest atom under the layer alone. Atoms count as bonded within 1.22 times the sum of their covalent radii plus 0.1 Å, and hollows of different stacking aren't told apart. Wavenumbers are with the slab held still, so by the reduced mass the stretch of a bond to one of its atoms is too low, by up to about half where that atom is much the lighter. The layer is held still too, so the stretch of a heavy atom's bond to one of its light atoms can be several times too low. The layer serves as the surface. Its atoms stay near their places in the lowest arrangement found in which all touch the slab, and none of the slab's moves by over about 1.8 Å. Each energy is taken against that layer alone. Whatever the equation names is added to the whole layer. Whether such a layer would form, or last at a process's temperature, isn't tested here. Each reactant and product is at its lowest found, in a cell of its own with the whole layer.", "the_layer_alone_in_rev-vdW-DF2": {"copies_by_their_bonds": {"Co to 1 Co and 1 Si": 12, "Co to 2 Co and 3 Si": 6, "Co to 3 Co and 2 Si": 6}, "contacts_of_bonding_length_between_copies": {"Co–Co": 72}}, "search": "The learned potential PET-MAD began 18 scans and 40 guesses with the bonds half made, and refined the lowest. DFT tried 3 of its lowest paths, and a lower one may exist. Moves between sites are taken to be faster than the step.", "known_errors": ["Against 15 barriers of small molecules on Ru, Rh, Ir and NiAl, derived from measurements (three are those of functionals that match molecular beams, one of them RPBE), the mean absolute error was 0.41 eV (46% of the mean size) in rev-vdW-DF2, 0.50 (55%) in r²SCAN+rVV10, 0.35 (39%) in optB88-vdW and 0.16 (18%) in RPBE. On average rev-vdW-DF2 put the 7 from the gas 0.56 eV (77%) too low, the 5 splittings on the surface 0.29 eV (31%) too low and the 3 recombinations 0.28 eV (22%) too high. In rev-vdW-DF2, 29 differences between them of over 0.2 eV (0.87 on average) were 58% off, and 86% had the right sign. So rev-vdW-DF2 missed our pass mark (0.2 eV and 25%, with differences under 50% off and 85% right in sign). RPBE met it. Trends between faces are barely tested. No measured case had a halogen, a precursor or a large ligand, or was on Mo or a silicide.", "In all 26 whole reactions that were checked against tabulated enthalpies (of metal halides, carbonyls and RuO₄), all four methods put the way from the gaseous precursor to the film too far uphill, by a mean 1.6 to 1.9 eV a molecule (47% to 57% of the mean size). Their spread doesn't show this error, and how it's shared among the steps is unknown.", "That check is of clean faces. Among spectators only two values were checked, water's binding among O on Ru and CO's barrier to burning among O on Rh (with 0.44 of a layer, against the measured 0.5), and the mean absolute error was 0.18 eV (20% of the mean size) in rev-vdW-DF2, 0.33 (37%) in r²SCAN+rVV10, 0.18 (21%) in optB88-vdW and 0.27 (30%) in RPBE. These are too few for a pass.", "A lower arrangement may exist. A fragment that is no step's reactant has seldom had such a start.", "Of 161 random states and tops on covered faces, a search twice as long from another seed found one lower by over 0.1 eV for 29 (18%), by 1.12 eV at most, and only a higher one for 25. It found one for 1 of the 2 that had none.", "In 14 random cases with no spin in the narrower cells, VASP's r²SCAN+rVV10 gave the saddles' heights over their two ends within 0.008 eV of this program's on average (1.0% of their mean size), and 0.04 eV at worst."], "outcome": "The top is a saddle that was converged on DFT's forces, with a negative curvature along its mode. DFT relaxations from its two sides gave the structures before and after it. Those could stop at 0.05 eV/Å, so either may be a shelf and no true minimum.", "top_above_the_reactants_eV": {"covered": {"rev-vdW-DF2": 0.03, "r²SCAN+rVV10": -0.02, "optB88-vdW": 0.03, "RPBE": 0.02, "range": "0.05 eV, of values near zero (0.05 eV without RPBE)"}}, "top_above_the_free_molecule_eV": {"covered": {"rev-vdW-DF2": -4.53, "optB88-vdW": -4.27, "RPBE": -2.2, "signs": "agree"}, "clean": {"rev-vdW-DF2": -2.81, "r²SCAN+rVV10": -3.01, "optB88-vdW": -2.76, "RPBE": -1.41}}, "rise_of_the_top_from_the_clean_face_eV": {"rev-vdW-DF2": -1.72, "optB88-vdW": -1.51, "RPBE": -0.79, "range": "0.93 eV, 69% of their mean size (0.21 eV without RPBE)", "signs": "agree"}, "rates": {"about": "By transition-state theory, at kT/h over the highest in free energy of the top and the two sides, with no tunnelling, diffusion or count of equivalent paths. Where two fragments meet, a constant is per site, and is to be multiplied by both coverages. The adsorbate's atoms vibrate harmonically on a rigid slab, with imaginary modes and those under 50 cm⁻¹ raised to that, which understates the entropy of what is loosely bound. They leave out the layer's own vibrations and the entropy of its arrangements. The products apart have no energy here, so no rise to them is counted.", "°C": [200, 300, 400], "forward": {"rev-vdW-DF2_zero_point_change_to_the_top_eV": -0.01, "rev-vdW-DF2_prefactor_over_the_top_at_300_°C_per_s": "5.0e+12", "log10_rate_constant_per_s": {"rev-vdW-DF2": [12.4, 12.5, 12.6], "r²SCAN+rVV10": [13.0, 13.0, 12.9], "optB88-vdW": [12.5, 12.5, 12.6], "RPBE": [12.5, 12.6, 12.6], "range": [0.6, 0.5, 0.3], "range_without_RPBE": [0.6, 0.5, 0.3]}}, "from_the_gas": {"about": "Of an ideal gas that is trapped at every collision, and then either leaves or takes this step, on 15 sites a nm².", "collisions_per_site_and_s_at_10_Pa": [6200.0, 5600.0, 5200.0], "log10_chance_per_collision": {"rev-vdW-DF2": [0.0, 0.0, 0.0], "r²SCAN+rVV10": [0.0, 0.0, 0.0], "optB88-vdW": [0.0, 0.0, 0.0], "RPBE": [0.0, 0.0, 0.0], "range": [0.0, 0.0, 0.0], "range_without_RPBE": [0.0, 0.0, 0.0]}}}, "in_rev-vdW-DF2": {"apart": {"Co(CO)4*": "Co to 5 Co; C to 1 Co; C to 3 Co (×2); O to 1 Co; O to 2 Co"}, "along_the_path": {"before": {"eV_against_the_top_on_the_structures_mesh": -0.03, "parting_Co1–C4_Å": 1.98, "bonded": "Co to 5 Co; C to 1 Co; C to 3 Co (×2); O to 1 Co; O to 2 Co"}, "top": {"eV_against_the_top_on_the_structures_mesh": 0.0, "parting_Co1–C4_Å": 2.32, "bonded": "Co to 5 Co; C to 1 Co; C to 3 Co (×2); O to 1 Co; O to 2 Co"}, "after": {"eV_against_the_top_on_the_structures_mesh": -0.14, "parting_Co1–C4_Å": 3.34, "bonded": "Co to 5 Co; C to 2 Co; C to 3 Co (×2); O to 1 Co; O to 2 Co"}}, "at_the_top": {"bonds_to_the_slab_Å": {"Co1–Co(l)": [2.4, 2.46, 2.57, 2.65, 2.65], "C4–Co(l)": [1.75], "C6–Co(l)": [2.01, 2.06, 2.1], "O7–Co(l)": [1.96], "C8–Co(l)": [1.93, 2.07, 2.07], "O9–Co(l)": [2.04, 2.05]}, "own_bonds_Å": {"Co1–C2": 1.76, "C2–O3": 1.15, "Co1–C4": 2.32, "C4–O5": 1.17, "Co1–C6": 1.85, "C6–O7": 1.25, "Co1–C8": 1.85, "C8–O9": 1.3}, "bader_charge_e": -1.54, "bader_charges_e": {"Co1": 0.47, "C2": 0.97, "O3": -1.09, "C4": 0.78, "O5": -1.1, "C6": 0.34, "O7": -1.05, "C8": 0.18, "O9": -1.05}, "work_function_eV": {"the_layer_alone": 5.01, "with_it": 5.62}, "moment_of_the_cell_μB": {"the_layer_alone": 41.32, "with_it": 36.93}, "wavenumbers_cm-1": "94i 35 64 67 100 133 154 176 200 274 292 308 326 339 389 400 409 435 457 467 496 526 557 1210 1428 1885 2030", "structure_Å": "Co1 0.00 0.00 3.44; C2 0.20 0.12 5.19; O3 0.36 0.21 6.32; C4 -2.29 0.01 3.84; O5 -2.78 -0.09 4.90; C6 0.70 -1.70 3.29; O7 1.38 -2.51 3.96; C8 0.51 1.74 3.07; O9 0.31 2.89 3.65; Co(l) -0.90 -2.12 2.15; Co(l) 0.98 -0.94 1.39; Co(l) 2.18 0.87 2.23; Co(l) -0.12 1.39 1.29; Co(l) -1.99 0.09 2.12; Co(l) 1.55 -3.26 2.17; Co(l) 1.61 3.21 2.11; Co(l) -0.78 3.85 2.21"}}, "notes": ["The clean face's top is no saddle."], "doubts": ["Some of these results are doubtful; see the notes after them."], "notes_on_the_results": {"doubts": ["Co(CO)4* has a moment, but r²SCAN+rVV10 would make the whole slab a magnet. So that method ran without spin, and its energy includes rev-vdW-DF2's change with spin, of -3.94 eV.", "In rev-vdW-DF2 1 of 5 starts of Co(CO)4* didn't stay as they were. The lowest of those became Co(CO)3* + CO*, 0.07 eV above the given state, which may be short-lived.", "On PET-MAD 43 of 112 starts of Co(CO)4* broke up, so it may split as it lands. Its state is only the lowest that stayed whole.", "The top has a moment, but r²SCAN+rVV10 would make the whole slab a magnet. So that method ran without spin, and its energy includes rev-vdW-DF2's change with spin, of -3.90 eV.", "The layer alone has a moment, but r²SCAN+rVV10 would make the whole slab a magnet. So that method ran without spin, and its energy includes rev-vdW-DF2's change with spin, of -4.89 eV."]}, "run_times": ["a search for a fragment's layers with the learned potential PET-MAD (124 atoms): 4,373 s on 16 vCPUs (AMD EPYC).", "anneals by molecular dynamics, and relaxations with a learned potential, and not DFT (120 atoms): 119 s on one shared H100.", "relaxations with a learned potential, and not DFT (120 atoms): 2 s on one shared H100.", "rev-vdW-DF2 relaxation of a slab in our DFT code, 5 runs (120 atoms): 285 to 376 s each on 16 vCPUs (AMD EPYC).", "rev-vdW-DF2 single point on a slab in our DFT code, with a search for lower electronic states, 3 runs (120 to 129 atoms): 258 to 416 s each on 32 vCPUs (AMD EPYC).", "a search for a fragment's poses with the learned potential PET-MAD (129 atoms): 3,171 s on 16 vCPUs (AMD EPYC).", "a search for a step's saddles with the learned potential PET-MAD (129 atoms): 1,348 s on 16 vCPUs (Intel Xeon).", "rev-vdW-DF2 search for a saddle and its ends in our DFT code, with the learned potential PET-MAD choosing the steps (129 atoms): 6,276 s on 16 vCPUs (Intel Xeon).", "r²SCAN+rVV10 single point on a slab in our DFT code, with a search for lower electronic states, 2 runs (120 to 129 atoms): 289 to 320 s each on 16 vCPUs (AMD EPYC).", "rev-vdW-DF2 single point on a slab in our DFT code, with a search for lower electronic states, 3 runs (120 to 129 atoms): 74 to 682 s each on 16 vCPUs (AMD EPYC, Intel Xeon).", "optB88-vdW single point on a slab in our DFT code, with a search for lower electronic states, 2 runs (120 to 129 atoms): 281 to 663 s each on 32 vCPUs (AMD EPYC, Intel Xeon).", "RPBE single point on a slab in our DFT code, with a search for lower electronic states, 2 runs (120 to 129 atoms): 314 to 1,039 s each on 32 vCPUs (AMD EPYC).", "rev-vdW-DF2 force constants of an adsorbate by finite differences in our DFT code, 2 runs (129 atoms): 1,510 to 3,000 s each on 16 vCPUs (AMD EPYC)."]}